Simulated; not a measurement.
{"material": "amorphous Zn₅₅Sn₃₀Ga₁₅ oxide", "family": "amorphous oxide semiconductors", "design": {"base": "Zn", "second": "Sn", "second_percent": 30, "third": "Ga", "third_percent": 15, "fourth": null, "fourth_percent": 0}, "nominal_atomic_percent": {"Ga": 6.32, "O": 57.89, "Sn": 12.63, "Zn": 23.16}, "method": "One cell of this glass, which learned potentials quenched from the melt and DFT then relaxed. One cell's values scatter about the glass's. Springs kept the hot anions from pairing. So fast a quench leaves more disorder than a real glass has, and the composition may really crystallise or unmix. VASP then calculated the cells in r²SCAN+rVV10 at one k-point, without spin. A cell counts as relaxed if no force is over 0.15 eV/Å. A learned potential proposes how the ions follow a strain or a field, and directions in which it slides are pinned. That can leave one cell's modulus a fifth too high. The moduli are Voigt's averages, an upper bound. Neighbours are counted within 1.32 times the cation's usual distance to its three nearest anions, and their means are over the cations. The mean bond length averages each kind of bond's median. The formation energy is from the elements' crystals and molecules, whose runs had their own cutoff and k-meshes, with no correction. The electrons' responses are plain r²SCAN's. ε∞ is from our DFT code, by perturbation theory on a 3×3×3 mesh, with the cells as VASP had relaxed them. The ions' part of κ is VASP's, with Born charges from a finite field at one k-point. The spectrum is VASP's, of independent electrons on a 3×3×3 mesh, with the empty bands raised by HSE06's shift. Tauc's line is fitted where α is 30,000 to 200,000 per cm, and no gap is given where it ends well below the cells' lowest transitions. The index is at 633 nm, from our DFT code's ε∞, with that spectrum's dispersion.", "check_against_measurements": {"summary": "Against measurements on dense films and bulk glasses of oxides and oxynitrides, this method's mean error, and its root-mean-square error in a change, were: density 1% low and 5% (45 cases); Young's modulus 18% low and 21% (29 cases); index 1% high and 3% (34 cases); dielectric constant κ 3% low and 37% (76 cases); Tauc gap 13% low and 23% (31 cases, and 1 with no value). Over amorphous materials of all sorts, they were 1% high and 2% for 50 bond lengths, and 1% high and 13% for 53 coordination numbers. No formation energy or thermal conductivity was compared. Those cases had ε∞ from VASP's finite field at one k-point, so the index and κ with our DFT code's ε∞ haven't been compared with measurements.", "properties": {"density": {"bar": "met", "least_change_taken_as_resolved": "12%"}, "Young's modulus": {"bar": "missed, with an error in a change of 21% (23% among films), against a bar of 11% and 64% for predicting no change", "least_change_taken_as_resolved": "26%"}, "refractive index": {"bar": "missed, with an error in a change of 4.1% among films, against a bar of 3.5% and 19% for predicting no change", "least_change_taken_as_resolved": "7%"}, "dielectric constant κ": {"bar": "missed, with an error in a change of 37% (45% among films), against a bar of 15% and 90% for predicting no change", "least_change_taken_as_resolved": "57%"}, "mean bond length": {"bar": "missed, with an error in a change of 2.7% among films, against a bar of 2% and 22% for predicting no change", "least_change_taken_as_resolved": "4%"}, "mean coordination number": {"bar": "missed, with an error in a change of 13% (15% among films), against a bar of 10% and 69% for predicting no change", "least_change_taken_as_resolved": "17%"}}}, "atoms_in_the_cell": {"Ga": 6, "O": 58, "Sn": 13, "Zn": 23}, "density_g_per_cm3": 5.99, "youngs_modulus_gpa": 112.384, "mean_coordination": 4.762, "mean_bond_length_angstrom": 2.009, "formation_energy_ev_per_atom": -1.714, "static_dielectric_constant": 13.706, "refractive_index": 2.09, "bulk_modulus_gpa": 101.901, "shear_modulus_gpa": 42.693, "electronic_dielectric_constant": 4.155, "hse06_gap_between_levels_at_gamma_ev": 2.588, "failures": [], "structure_from_the_learned_potential": {"cubic_cell_side_angstrom": 10.702, "positions_angstrom": {"Ga": [[0.17, 7.732, 9.614], [10.334, 0.04, 10.699], [6.715, 7.686, 6.892], [1.509, 5.181, 10.389], [4.858, 9.115, 5.125], [8.575, 9.521, 8.338]], "O": [[7.545, 6.376, 0.318], [0.46, 2.868, 7.6], [4.434, 0.876, 0.637], [1.019, 0.133, 8.317], [9.846, 8.216, 8.127], [2.003, 6.25, 6.021], [2.495, 6.571, 0.338], [0.742, 9.683, 3.206], [10.007, 1.815, 9.988], [10.5, 5.986, 10.27], [5.235, 2.06, 5.902], [1.684, 7.78, 8.434], [6.413, 1.288, 8.705], [0.377, 4.109, 5.032], [10.538, 5.716, 7.414], [4.205, 2.898, 2.411], [6.709, 0.455, 2.615], [7.803, 8.009, 5.466], [8.711, 10.03, 10.069], [3.24, 8.23, 4.158], [7.906, 6.005, 2.863], [5.017, 4.067, 10.056], [5.112, 6.885, 9.395], [9.356, 3.726, 1.853], [0.019, 6.434, 2.231], [5.709, 8.692, 3.345], [8.839, 0.094, 7.023], [3.78, 0.292, 3.445], [6.763, 9.235, 8.018], [4.975, 7.698, 6.294], [8.379, 8.686, 2.51], [5.0, 6.298, 1.955], [3.318, 1.896, 8.582], [6.68, 3.063, 3.755], [10.376, 7.127, 4.764], [1.534, 1.092, 5.345], [6.297, 10.354, 5.333], [8.196, 4.87, 5.7], [3.575, 10.213, 6.109], [7.506, 6.536, 8.043], [2.666, 5.626, 3.266], [2.47, 5.026, 8.687], [7.155, 2.452, 0.717], [1.546, 0.754, 0.19], [3.076, 3.568, 6.476], [9.373, 0.676, 1.582], [5.668, 4.568, 7.523], [7.777, 2.582, 6.494], [0.48, 9.034, 0.141], [6.199, 8.998, 0.718], [3.799, 9.622, 9.232], [1.018, 9.308, 6.1], [3.402, 8.991, 1.426], [8.077, 4.182, 9.236], [1.516, 3.407, 10.677], [5.147, 5.155, 4.774], [9.258, 1.765, 4.045], [1.146, 2.015, 2.532]], "Sn": [[1.328, 4.502, 6.861], [9.193, 5.608, 1.26], [0.418, 7.486, 6.616], [6.375, 3.879, 5.679], [1.242, 1.925, 9.18], [7.991, 2.182, 2.491], [2.2, 9.969, 4.53], [4.993, 10.15, 1.994], [6.501, 5.426, 9.407], [4.053, 3.756, 8.3], [6.704, 7.361, 1.993], [6.886, 0.844, 6.812], [3.196, 7.178, 2.169]], "Zn": [[3.272, 6.962, 9.163], [1.228, 2.652, 4.256], [3.797, 6.377, 5.374], [4.52, 4.648, 3.046], [7.534, 9.432, 4.145], [2.368, 9.692, 10.638], [9.258, 3.207, 5.343], [5.296, 2.768, 0.797], [10.254, 8.178, 2.979], [8.024, 2.294, 9.665], [8.77, 5.068, 7.658], [5.164, 1.75, 3.872], [5.596, 8.738, 9.53], [7.895, 10.074, 1.147], [0.042, 0.397, 6.664], [4.717, 0.664, 9.4], [0.019, 2.668, 1.045], [2.472, 9.615, 7.728], [0.836, 5.726, 3.924], [10.515, 0.608, 3.146], [3.331, 1.556, 6.328], [8.513, 6.441, 4.656], [2.798, 1.678, 1.623]]}}, "structure_relaxed_by_dft": {"cubic_cell_side_angstrom": 10.679, "positions_angstrom": {"Ga": [[0.158, 7.697, 9.589], [10.317, 0.03, 0.011], [6.708, 7.685, 6.872], [1.506, 5.16, 10.361], [4.855, 9.105, 5.111], [8.56, 9.501, 8.311]], "O": [[7.517, 6.371, 0.319], [0.462, 2.855, 7.565], [4.423, 0.878, 0.644], [1.013, 0.128, 8.285], [9.818, 8.186, 8.094], [2.004, 6.244, 6.007], [2.48, 6.567, 0.324], [0.757, 9.659, 3.177], [9.977, 1.812, 9.959], [10.461, 5.944, 10.239], [5.224, 2.069, 5.933], [1.678, 7.765, 8.406], [6.394, 1.311, 8.703], [0.376, 4.098, 5.016], [10.527, 5.704, 7.41], [4.184, 2.882, 2.414], [6.718, 0.425, 2.606], [7.797, 8.027, 5.446], [8.692, 9.993, 10.05], [3.222, 8.19, 4.147], [7.877, 5.975, 2.858], [5.004, 4.054, 10.035], [5.097, 6.87, 9.375], [9.336, 3.713, 1.863], [0.015, 6.417, 2.207], [5.696, 8.667, 3.345], [8.823, 0.105, 6.999], [3.806, 0.265, 3.481], [6.734, 9.253, 7.989], [4.962, 7.687, 6.292], [8.363, 8.656, 2.488], [4.972, 6.29, 1.955], [3.303, 1.887, 8.56], [6.659, 3.043, 3.759], [10.351, 7.116, 4.745], [1.529, 1.089, 5.322], [6.282, 10.368, 5.312], [8.185, 4.872, 5.695], [3.564, 10.182, 6.111], [7.498, 6.539, 8.033], [2.64, 5.585, 3.241], [2.467, 5.006, 8.661], [7.148, 2.443, 0.728], [1.542, 0.737, 0.178], [3.068, 3.552, 6.444], [9.367, 0.68, 1.59], [5.658, 4.571, 7.508], [7.776, 2.585, 6.504], [0.476, 8.993, 0.152], [6.172, 8.976, 0.716], [3.794, 9.595, 9.213], [0.998, 9.293, 6.07], [3.387, 8.977, 1.434], [8.07, 4.189, 9.241], [1.537, 3.377, 10.66], [5.14, 5.154, 4.765], [9.233, 1.742, 4.063], [1.153, 2.015, 2.525]], "Sn": [[1.331, 4.496, 6.835], [9.159, 5.584, 1.25], [0.419, 7.471, 6.592], [6.373, 3.881, 5.673], [1.225, 1.915, 9.151], [7.979, 2.164, 2.503], [2.196, 9.939, 4.521], [4.977, 10.127, 1.993], [6.484, 5.42, 9.386], [4.049, 3.739, 8.272], [6.679, 7.343, 1.997], [6.872, 0.85, 6.813], [3.162, 7.156, 2.161]], "Zn": [[3.265, 6.945, 9.123], [1.289, 2.668, 4.241], [3.792, 6.38, 5.36], [4.488, 4.634, 3.047], [7.521, 9.453, 4.115], [2.362, 9.643, 10.613], [9.264, 3.197, 5.357], [5.292, 2.769, 0.802], [10.236, 8.167, 2.955], [8.009, 2.294, 9.645], [8.763, 5.07, 7.655], [5.139, 1.741, 3.896], [5.586, 8.72, 9.509], [7.871, 10.056, 1.133], [0.035, 0.415, 6.624], [4.703, 0.662, 9.385], [0.012, 2.653, 1.046], [2.464, 9.585, 7.715], [0.815, 5.711, 3.901], [10.511, 0.613, 3.16], [3.319, 1.533, 6.337], [8.49, 6.438, 4.642], [2.778, 1.718, 1.556]]}}, "run_times": ["r²SCAN response to a field in our DFT code, 4 runs (95 to 100 atoms): 27 to 41 s each on one H100."]}